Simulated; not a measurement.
{"material": "amorphous Ge₄₂S₂₄Te₂₂Se₁₂", "family": "infrared chalcogenide glasses", "design": {"base": "Ge", "second": "S", "second_percent": 24, "third": "Se", "third_percent": 12, "fourth": "Te", "fourth_percent": 22}, "nominal_atomic_percent": {"Ge": 42.0, "S": 24.0, "Se": 12.0, "Te": 22.0}, "method": "One cell of this glass, which learned potentials quenched from the melt and DFT then relaxed. One cell's values scatter about the glass's. The melts were cooled under a load, which was chosen to bring six trial glasses near their measured densities. So fast a quench leaves more disorder than a real glass has, and the composition may really crystallise or unmix. VASP then calculated the cells in r²SCAN+rVV10 at one k-point, without spin. A cell counts as relaxed if no force is over 0.15 eV/Å. A learned potential proposes how the ions follow a strain or a field, and directions in which it slides are pinned. That can leave one cell's modulus a fifth too high. The moduli are Voigt's averages, an upper bound. Neighbours are counted within 0.4 Å of the sum of their covalent radii but not across four-membered rings, and their means are over the atoms. The mean bond length averages each kind of bond's median. The formation energy is from the elements' crystals and molecules, whose runs had their own cutoff and k-meshes, with no correction. The electrons' responses are plain r²SCAN's. The spectrum is of independent electrons on a finer mesh, with the empty bands raised by HSE06's shift. Tauc's line is fitted where α is 100,000 to 400,000 per cm. The index is at 1550 nm, from that spectrum alone. The index leaves out the defects' absorption, below the Tauc gap or under 0.25 eV in r²SCAN. A nearly gapless cell's index can be a fifth from the others'.", "check_against_measurements": {"summary": "Against measurements on chalcogenide films and glasses, this method's mean error, and its root-mean-square error in a change, were: density 3% low and 4% (32 cases, and 1 with no value); Young's modulus 14% low and 20% (32 cases); index 7% high and 11% (18 cases); dielectric constant κ 4% high and 24% (8 cases, and 2 with no value); Tauc gap 22% low and 29% (27 cases). Over amorphous materials of all sorts, they were 1% high and 2% for 50 bond lengths, and 1% high and 13% for 53 coordination numbers. Between like materials the Tauc gap did no better than predicting no change. There were too few cases to judge dielectric constant κ. No formation energy or thermal conductivity was compared.", "properties": {"density": {"bar": "met", "least_change_taken_as_resolved": "10%"}, "Young's modulus": {"bar": "missed, with an error in a change of 20%, against a bar of 13% and 44% for predicting no change", "least_change_taken_as_resolved": "22%"}, "refractive index": {"bar": "missed, with an error in a change of 11%, against a bar of 3.5% and 22% for predicting no change", "least_change_taken_as_resolved": "13%"}, "mean bond length": {"bar": "missed, with an error in a change of 2.7% among films, against a bar of 2% and 22% for predicting no change", "least_change_taken_as_resolved": "4%"}, "mean coordination number": {"bar": "missed, with an error in a change of 13% (15% among films), against a bar of 10% and 69% for predicting no change", "least_change_taken_as_resolved": "17%"}}, "failed": {"Tauc gap, between like materials": "an error in a change of 29%, against a bar of 9% and 24% for predicting no change"}}, "atoms_in_the_cell": {"Ge": 42, "S": 24, "Se": 12, "Te": 22}, "density_g_per_cm3": 4.446, "youngs_modulus_gpa": 24.707, "mean_coordination": 2.82, "mean_bond_length_angstrom": 2.461, "formation_energy_ev_per_atom": -0.109, "bulk_modulus_gpa": 19.169, "shear_modulus_gpa": 9.612, "failures": [], "structure_from_the_learned_potential": {"cubic_cell_side_angstrom": 14.133, "positions_angstrom": {"Ge": [[2.834, 5.029, 3.195], [12.836, 2.678, 0.358], [8.056, 6.758, 0.157], [9.164, 11.738, 3.551], [9.869, 9.545, 0.939], [4.276, 6.577, 4.697], [1.45, 2.624, 8.153], [8.275, 0.4, 8.476], [10.652, 4.926, 0.869], [4.088, 5.579, 13.841], [9.336, 12.958, 0.201], [8.791, 8.309, 8.484], [12.73, 5.861, 9.291], [1.866, 5.791, 10.244], [6.382, 13.154, 1.987], [12.349, 4.256, 6.336], [10.241, 11.539, 10.328], [6.775, 4.436, 2.779], [4.741, 8.617, 1.922], [4.721, 11.139, 2.641], [6.49, 1.647, 13.594], [9.335, 13.278, 6.647], [0.842, 9.445, 3.326], [11.893, 8.523, 2.014], [7.043, 13.901, 10.487], [13.704, 5.507, 3.049], [8.601, 2.647, 5.796], [0.25, 11.121, 10.844], [1.354, 2.86, 5.678], [13.084, 12.483, 7.882], [1.783, 3.249, 12.574], [0.166, 0.159, 12.49], [7.952, 4.448, 13.265], [1.581, 1.199, 2.079], [2.5, 11.988, 11.321], [5.198, 2.437, 6.459], [7.965, 6.105, 6.714], [2.053, 12.958, 5.092], [3.962, 13.975, 8.782], [8.893, 1.161, 11.586], [2.316, 8.677, 12.864], [12.577, 12.018, 3.379]], "S": [[7.851, 3.093, 0.977], [2.353, 14.052, 12.165], [8.401, 6.129, 8.907], [13.298, 10.32, 1.753], [5.925, 7.44, 3.438], [0.681, 6.692, 8.66], [9.131, 8.405, 13.279], [14.083, 10.581, 8.732], [7.843, 12.289, 5.268], [9.178, 4.763, 5.369], [5.043, 0.733, 10.606], [0.719, 5.28, 12.07], [0.405, 4.872, 5.512], [8.129, 10.222, 2.247], [13.869, 2.233, 11.905], [10.668, 11.259, 13.817], [8.719, 8.144, 6.219], [7.184, 12.714, 13.906], [10.922, 10.745, 4.385], [11.831, 6.288, 7.201], [10.149, 0.705, 9.712], [1.791, 0.445, 8.607], [10.248, 0.545, 13.254], [4.57, 4.394, 1.724]], "Se": [[1.028, 3.431, 0.973], [12.882, 12.929, 11.158], [10.56, 11.511, 7.738], [9.07, 6.424, 2.231], [5.779, 7.613, 14.018], [9.706, 13.753, 2.397], [3.29, 2.819, 4.347], [5.213, 14.024, 6.837], [3.685, 11.697, 9.278], [7.616, 2.666, 7.983], [9.368, 3.539, 11.582], [3.075, 3.856, 9.383]], "Te": [[11.738, 3.572, 2.95], [10.762, 8.876, 10.004], [10.714, 1.11, 5.636], [3.79, 10.777, 13.174], [14.13, 11.228, 5.531], [6.737, 9.927, 8.61], [6.698, 1.88, 4.214], [5.61, 3.989, 12.217], [5.428, 5.7, 6.871], [7.385, 11.252, 10.951], [13.447, 0.008, 0.833], [4.879, 10.597, 5.249], [3.711, 7.463, 11.011], [12.711, 6.692, 0.381], [13.939, 9.042, 12.285], [2.188, 11.878, 2.521], [2.962, 8.682, 5.591], [12.301, 7.554, 4.363], [4.546, 0.697, 0.998], [0.076, 0.871, 4.565], [13.107, 3.002, 8.709], [2.251, 7.703, 1.26]]}}, "structure_relaxed_by_dft": {"cubic_cell_side_angstrom": 14.143, "positions_angstrom": {"Ge": [[2.86, 5.018, 3.131], [12.851, 2.718, 0.233], [8.111, 6.82, 0.221], [9.175, 11.823, 3.667], [9.861, 9.672, 1.052], [4.228, 6.591, 4.681], [1.398, 2.561, 8.103], [8.182, 0.376, 8.599], [10.71, 5.221, 1.354], [4.183, 5.522, 13.781], [9.369, 13.051, 0.284], [8.763, 8.331, 8.438], [12.784, 5.722, 9.436], [1.967, 5.63, 10.27], [6.338, 13.296, 1.875], [12.244, 4.333, 6.371], [10.136, 11.564, 10.409], [6.788, 4.436, 2.835], [4.746, 8.639, 1.903], [4.674, 11.161, 2.533], [6.578, 2.112, 13.424], [9.288, 13.301, 6.789], [0.874, 9.455, 3.133], [11.899, 8.578, 2.001], [6.915, 13.854, 10.564], [13.828, 5.466, 3.185], [8.601, 2.633, 5.852], [0.212, 11.047, 10.788], [1.33, 2.849, 5.627], [13.118, 12.453, 7.815], [1.917, 3.13, 12.67], [0.162, 0.094, 12.46], [9.044, 4.539, 13.802], [1.62, 1.165, 2.075], [2.478, 11.885, 11.232], [5.143, 2.391, 6.486], [7.977, 6.075, 6.702], [2.19, 12.82, 4.935], [3.874, 13.887, 8.652], [8.629, 1.295, 11.867], [2.418, 8.567, 12.795], [12.641, 12.061, 3.384]], "S": [[7.892, 3.093, 1.007], [2.335, 13.946, 12.064], [8.383, 6.147, 8.903], [13.326, 10.33, 1.661], [5.894, 7.628, 3.563], [0.726, 6.515, 8.713], [9.065, 8.598, 13.406], [14.048, 10.512, 8.669], [7.812, 12.351, 5.361], [9.233, 4.735, 5.387], [4.876, 0.685, 10.444], [0.914, 5.221, 12.185], [0.385, 4.901, 5.496], [8.118, 10.343, 2.344], [14.003, 2.187, 11.861], [10.745, 11.368, 13.976], [8.72, 8.102, 6.156], [7.243, 12.769, 13.901], [10.97, 10.827, 4.443], [11.836, 6.317, 7.405], [9.945, 0.774, 9.935], [1.694, 0.334, 8.421], [10.239, 0.616, 13.313], [4.658, 4.39, 1.712]], "Se": [[1.006, 3.425, 1.01], [12.849, 12.841, 11.189], [10.509, 11.516, 7.832], [9.069, 6.653, 2.428], [5.806, 7.594, 14.056], [9.65, 13.851, 2.501], [3.3, 2.824, 4.332], [5.163, 13.956, 6.717], [3.594, 11.594, 9.13], [7.547, 2.646, 7.999], [9.525, 3.622, 11.706], [3.063, 3.611, 9.478]], "Te": [[11.79, 3.459, 2.911], [10.681, 8.911, 10.018], [10.697, 1.097, 5.754], [3.859, 10.706, 13.063], [0.066, 11.15, 5.476], [6.706, 9.929, 8.492], [6.673, 1.909, 4.245], [5.729, 4.17, 12.064], [5.431, 5.624, 6.828], [7.282, 11.164, 10.874], [13.456, 0.036, 0.805], [4.45, 10.738, 5.255], [3.826, 7.34, 10.939], [12.511, 6.738, 0.216], [14.047, 8.905, 12.187], [2.141, 11.903, 2.263], [2.78, 8.567, 5.698], [12.399, 7.59, 4.34], [4.67, 0.851, 0.591], [14.139, 0.979, 4.382], [13.05, 2.883, 8.66], [2.264, 7.676, 1.221]]}}, "run_times": ["melt and quench on a learned NEP in LAMMPS, and an anneal on PET-MAD-S 1.6, 6 runs (100 atoms): 1,252 to 1,413 s each on 4 vCPUs (AMD EPYC).", "r²SCAN+rVV10 relaxation in VASP, 6 runs (100 atoms): 732 to 1,081 s each on 16 vCPUs (AMD EPYC).", "r²SCAN response to a field in VASP, 3 runs (100 atoms): 1,809 to 3,783 s each on 16 vCPUs (AMD EPYC).", "r²SCAN+rVV10 force constants in VASP, 3 runs (100 atoms): 443 to 677 s each on 16 vCPUs (AMD EPYC).", "r²SCAN+rVV10 elastic constants in VASP, 6 runs (100 atoms): 892 to 2,483 s each on 16 vCPUs (AMD EPYC).", "HSE06 levels in VASP, 4 runs (100 atoms): 186 to 199 s each on 16 vCPUs (AMD EPYC).", "r²SCAN optical spectrum in VASP, 4 runs (100 atoms): 393 to 647 s each on 16 vCPUs (AMD EPYC).", "r²SCAN response to a field in VASP, with no result: 9,086 s on 16 vCPUs (AMD EPYC)."]}